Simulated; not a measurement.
{"series": "Defects on Si's site in 4H-SiC, at a charge of 0, as scatterers of heat", "what_changes": "the guest", "about": "These values are gathered from the members' own records, and the series may have further members that aren't given here. A pair of members is compared in the methods that have both. The methods disagree on it if two put it in opposite orders, each by more than any stated margin, and it's otherwise too close to tell if one is within that margin. Signs are counted likewise. A percentage is null where the mean size is within the margin. Agreement between methods doesn't show that they're right.", "quantities": [{"quantity": "the thermal resistivity that 1e20 defects per cm³ add at 300 K, in m K/kW", "methods_and_checks": ["Each value is from VASP's force constants in that method, our T-matrix for one defect, and phono3py's Boltzmann equation, with our own sum over the three lowest branches. HSE06 and PBEsol take part of their force constants from r²SCAN, so the three aren't independent. Scattering by free carriers is left out, and for dopants that give them the measured added resistivity is typically four times r²SCAN's. For other impurities r²SCAN's is typically off by a factor of 1.6, either way. Both missed our pass mark of 1.5. Defects nearly always lower the conductivity, so the tally of signs says little here."], "members": [{"member": "Li", "note": "It's at 2a (0, 0, 0).", "r²SCAN": 3.22, "HSE06": 3.38, "PBEsol": 3.51}, {"member": "Na", "note": "It's at 2a (0, 0, 0).", "r²SCAN": 3.61, "HSE06": 3.64, "PBEsol": 3.91}, {"member": "Ti", "note": "It's at 2a (0, 0, 0).", "r²SCAN": 2.01, "HSE06": 1.99, "PBEsol": 2.22}, {"member": "V", "note": "It's rough in r²SCAN and HSE06, for a reason that its own record gives. It's at 2a (0, 0, 0).", "r²SCAN": 2.36, "HSE06": 2.39}, {"member": "Cr", "note": "It's at 2b (0.3333, 0.6667, 0.25).", "r²SCAN": 1.85, "HSE06": 1.8, "PBEsol": 2.01}, {"member": "Fe", "note": "It's at 2b (0.3333, 0.6667, 0.25).", "r²SCAN": 1.83, "HSE06": 1.71, "PBEsol": 1.99}, {"member": "Cu", "note": "It's at 2b (0.3333, 0.6667, 0.25).", "r²SCAN": 2.97, "HSE06": 3.02, "PBEsol": 3.2}, {"member": "Zn", "note": "It's rough in every method, for a reason that its own record gives. It's at 2b (0.3333, 0.6667, 0.25).", "r²SCAN": 3.77, "HSE06": 4.12, "PBEsol": 3.93}, {"member": "Ge", "note": "It's at 2b (0.3333, 0.6667, 0.25).", "r²SCAN": 2.33, "HSE06": 2.27, "PBEsol": 2.48}, {"member": "Y", "note": "It's rough in r²SCAN, for a reason that its own record gives. It's at 2a (0, 0, 0).", "r²SCAN": 5.34}, {"member": "Zr", "note": "It's at 2a (0, 0, 0).", "r²SCAN": 4.0, "HSE06": 3.99, "PBEsol": 4.33}, {"member": "Nb", "note": "It's rough in r²SCAN, for a reason that its own record gives. It's at 2a (0, 0, 0).", "r²SCAN": 4.58}, {"member": "Mo", "note": "It's at 2a (0, 0, 0).", "r²SCAN": 3.84, "HSE06": 3.81, "PBEsol": 4.31}, {"member": "Ru", "note": "It's at 2b (0.3333, 0.6667, 0.25).", "r²SCAN": 3.67, "HSE06": 3.59, "PBEsol": 4.0}, {"member": "Ag", "note": "It's at 2b (0.3333, 0.6667, 0.25).", "r²SCAN": 4.31, "HSE06": 4.28, "PBEsol": 4.57}, {"member": "Sn", "note": "It's at 2b (0.3333, 0.6667, 0.25).", "r²SCAN": 3.96, "HSE06": 3.9, "PBEsol": 4.22}, {"member": "La", "note": "It's rough in HSE06 and PBEsol, for a reason that its own record gives. It's at 2a (0, 0, 0).", "r²SCAN": 6.18, "HSE06": 6.26, "PBEsol": 6.55}, {"member": "Hf", "note": "It's at 2a (0, 0, 0).", "r²SCAN": 5.58, "HSE06": 5.49, "PBEsol": 5.88}, {"member": "W", "note": "It's at 2a (0, 0, 0).", "r²SCAN": 5.43, "HSE06": 5.33, "PBEsol": 5.93}, {"member": "Au", "note": "It's at 2b (0.3333, 0.6667, 0.25).", "r²SCAN": 5.26, "HSE06": 5.22, "PBEsol": 5.56}, {"member": "Pb", "note": "It's at 2b (0.3333, 0.6667, 0.25).", "r²SCAN": 5.39, "HSE06": 5.3, "PBEsol": 5.65}], "agreement": {"all methods": {"on_each_member's_sign": {"agree": 19, "disagree": 0}, "on_each_pair's_order": {"agree": 164, "disagree": 7}}, "HSE06 against r²SCAN": {"on_each_member's_sign": {"agree": 19, "disagree": 0}, "on_each_pair's_order": {"agree": 167, "disagree": 4}, "mean_difference": -0.00421, "mean_absolute_difference_as_percent_of_the_mean_size": 2.1, "mean_absolute_difference_in_changes_between_members_as_percent_of_their_mean_size": 7.0}, "PBEsol against r²SCAN": {"on_each_member's_sign": {"agree": 18, "disagree": 0}, "on_each_pair's_order": {"agree": 150, "disagree": 3}, "mean_difference": 0.28, "mean_absolute_difference_as_percent_of_the_mean_size": 7.3, "mean_absolute_difference_in_changes_between_members_as_percent_of_their_mean_size": 7.2}}}, {"quantity": "the fall in the conductivity, as a mean over directions, at 300 K with 1e20 defects per cm³, in per cent", "methods_and_checks": ["Each value is from VASP's force constants in that method, our T-matrix for one defect, and phono3py's Boltzmann equation, with our own sum over the three lowest branches. HSE06 and PBEsol take part of their force constants from r²SCAN, so the three aren't independent. Scattering by free carriers is left out, and for dopants that give them the measured added resistivity is typically four times r²SCAN's. For other impurities r²SCAN's is typically off by a factor of 1.6, either way. Both missed our pass mark of 1.5. Defects nearly always lower the conductivity, so the tally of signs says little here."], "members": [{"member": "Li", "note": "It's at 2a (0, 0, 0).", "r²SCAN": 57.0, "HSE06": 60.6, "PBEsol": 59.2}, {"member": "Na", "note": "It's at 2a (0, 0, 0).", "r²SCAN": 59.8, "HSE06": 62.3, "PBEsol": 61.8}, {"member": "Ti", "note": "It's at 2a (0, 0, 0).", "r²SCAN": 45.3, "HSE06": 47.4, "PBEsol": 47.9}, {"member": "V", "note": "It's rough in r²SCAN and HSE06, for a reason that its own record gives. It's at 2a (0, 0, 0).", "r²SCAN": 49.3, "HSE06": 52.0}, {"member": "Cr", "note": "It's at 2b (0.3333, 0.6667, 0.25).", "r²SCAN": 43.2, "HSE06": 44.9, "PBEsol": 45.5}, {"member": "Fe", "note": "It's at 2b (0.3333, 0.6667, 0.25).", "r²SCAN": 42.9, "HSE06": 43.7, "PBEsol": 45.2}, {"member": "Cu", "note": "It's at 2b (0.3333, 0.6667, 0.25).", "r²SCAN": 55.0, "HSE06": 57.8, "PBEsol": 57.1}, {"member": "Zn", "note": "It's rough in every method, for a reason that its own record gives. It's at 2b (0.3333, 0.6667, 0.25).", "r²SCAN": 60.8, "HSE06": 65.1, "PBEsol": 62.0}, {"member": "Ge", "note": "It's at 2b (0.3333, 0.6667, 0.25).", "r²SCAN": 48.9, "HSE06": 50.8, "PBEsol": 50.7}, {"member": "Y", "note": "It's rough in r²SCAN, for a reason that its own record gives. It's at 2a (0, 0, 0).", "r²SCAN": 68.8}, {"member": "Zr", "note": "It's at 2a (0, 0, 0).", "r²SCAN": 62.2, "HSE06": 64.4, "PBEsol": 64.2}, {"member": "Nb", "note": "It's rough in r²SCAN, for a reason that its own record gives. It's at 2a (0, 0, 0).", "r²SCAN": 65.4}, {"member": "Mo", "note": "It's at 2a (0, 0, 0).", "r²SCAN": 61.3, "HSE06": 63.4, "PBEsol": 64.1}, {"member": "Ru", "note": "It's at 2b (0.3333, 0.6667, 0.25).", "r²SCAN": 60.2, "HSE06": 61.9, "PBEsol": 62.4}, {"member": "Ag", "note": "It's at 2b (0.3333, 0.6667, 0.25).", "r²SCAN": 64.0, "HSE06": 66.0, "PBEsol": 65.4}, {"member": "Sn", "note": "It's at 2b (0.3333, 0.6667, 0.25).", "r²SCAN": 62.0, "HSE06": 63.9, "PBEsol": 63.6}, {"member": "La", "note": "It's rough in HSE06 and PBEsol, for a reason that its own record gives. It's at 2a (0, 0, 0).", "r²SCAN": 71.8, "HSE06": 74.0, "PBEsol": 73.1}, {"member": "Hf", "note": "It's at 2a (0, 0, 0).", "r²SCAN": 69.7, "HSE06": 71.4, "PBEsol": 70.9}, {"member": "W", "note": "It's at 2a (0, 0, 0).", "r²SCAN": 69.1, "HSE06": 70.8, "PBEsol": 71.1}, {"member": "Au", "note": "It's at 2b (0.3333, 0.6667, 0.25).", "r²SCAN": 68.4, "HSE06": 70.3, "PBEsol": 69.8}, {"member": "Pb", "note": "It's at 2b (0.3333, 0.6667, 0.25).", "r²SCAN": 69.0, "HSE06": 70.6, "PBEsol": 70.1}], "agreement": {"margin": 1.0, "all methods": {"on_each_member's_sign": {"agree": 19, "disagree": 0}, "on_each_pair's_order": {"agree": 154, "disagree": 2, "too_close_to_tell": 15}}, "HSE06 against r²SCAN": {"on_each_member's_sign": {"agree": 19, "disagree": 0}, "on_each_pair's_order": {"agree": 154, "disagree": 1, "too_close_to_tell": 16}, "mean_difference": 2.18, "mean_absolute_difference_as_percent_of_the_mean_size": 3.7, "mean_absolute_difference_in_changes_between_members_as_percent_of_their_mean_size": 7.5}, "PBEsol against r²SCAN": {"on_each_member's_sign": {"agree": 18, "disagree": 0}, "on_each_pair's_order": {"agree": 140, "disagree": 0, "too_close_to_tell": 13}, "mean_difference": 1.86, "mean_absolute_difference_as_percent_of_the_mean_size": 3.1, "mean_absolute_difference_in_changes_between_members_as_percent_of_their_mean_size": 5.7}}}, {"quantity": "the guest's mean stiffness against being moved alone, as a change in per cent from that of the atom that it replaces", "methods_and_checks": ["Each value is from VASP's force constants in that method, our T-matrix for one defect, and phono3py's Boltzmann equation, with our own sum over the three lowest branches. HSE06 and PBEsol take part of their force constants from r²SCAN, so the three aren't independent. Scattering by free carriers is left out, and for dopants that give them the measured added resistivity is typically four times r²SCAN's. For other impurities r²SCAN's is typically off by a factor of 1.6, either way. Both missed our pass mark of 1.5."], "members": [{"member": "Li", "note": "It's at 2a (0, 0, 0).", "r²SCAN": -81.0, "HSE06": -82.0, "PBEsol": -81.0}, {"member": "Na", "note": "It's at 2a (0, 0, 0).", "r²SCAN": -70.0, "HSE06": -71.0, "PBEsol": -70.0}, {"member": "Ti", "note": "It's at 2a (0, 0, 0).", "r²SCAN": -8.0, "HSE06": -9.0, "PBEsol": -9.0}, {"member": "V", "note": "It's rough in r²SCAN and HSE06, for a reason that its own record gives. It's at 2a (0, 0, 0).", "r²SCAN": -18.0, "HSE06": -18.0}, {"member": "Cr", "note": "It's at 2b (0.3333, 0.6667, 0.25).", "r²SCAN": -16.0, "HSE06": -16.0, "PBEsol": -17.0}, {"member": "Fe", "note": "It's at 2b (0.3333, 0.6667, 0.25).", "r²SCAN": -12.0, "HSE06": -9.0, "PBEsol": -13.0}, {"member": "Cu", "note": "It's at 2b (0.3333, 0.6667, 0.25).", "r²SCAN": -60.0, "HSE06": -62.0, "PBEsol": -57.0}, {"member": "Zn", "note": "It's rough in every method, for a reason that its own record gives. It's at 2b (0.3333, 0.6667, 0.25).", "r²SCAN": -62.0, "HSE06": -59.0, "PBEsol": -56.0}, {"member": "Ge", "note": "It's at 2b (0.3333, 0.6667, 0.25).", "r²SCAN": -3.0, "HSE06": -3.0, "PBEsol": -4.0}, {"member": "Y", "note": "It's rough in r²SCAN, for a reason that its own record gives. It's at 2a (0, 0, 0).", "r²SCAN": -27.0}, {"member": "Zr", "note": "It's at 2a (0, 0, 0).", "r²SCAN": -2.0, "HSE06": -4.0, "PBEsol": -3.0}, {"member": "Nb", "note": "It's rough in r²SCAN, for a reason that its own record gives. It's at 2a (0, 0, 0).", "r²SCAN": -17.0}, {"member": "Mo", "note": "It's at 2a (0, 0, 0).", "r²SCAN": -15.0, "HSE06": -16.0, "PBEsol": -17.0}, {"member": "Ru", "note": "It's at 2b (0.3333, 0.6667, 0.25).", "r²SCAN": -21.0, "HSE06": -18.0, "PBEsol": -20.0}, {"member": "Ag", "note": "It's at 2b (0.3333, 0.6667, 0.25).", "r²SCAN": -56.0, "HSE06": -56.0, "PBEsol": -53.0}, {"member": "Sn", "note": "It's at 2b (0.3333, 0.6667, 0.25).", "r²SCAN": -2.0, "HSE06": -2.0, "PBEsol": -3.0}, {"member": "La", "note": "It's rough in HSE06 and PBEsol, for a reason that its own record gives. It's at 2a (0, 0, 0).", "r²SCAN": -34.0, "HSE06": -35.0, "PBEsol": -33.0}, {"member": "Hf", "note": "It's at 2a (0, 0, 0).", "r²SCAN": 7.0, "HSE06": 6.0, "PBEsol": 7.0}, {"member": "W", "note": "It's at 2a (0, 0, 0).", "r²SCAN": -4.0, "HSE06": -5.0, "PBEsol": -3.0}, {"member": "Au", "note": "It's at 2b (0.3333, 0.6667, 0.25).", "r²SCAN": -52.0, "HSE06": -51.0, "PBEsol": -48.0}, {"member": "Pb", "note": "It's at 2b (0.3333, 0.6667, 0.25).", "r²SCAN": -9.0, "HSE06": -8.0, "PBEsol": -10.0}], "agreement": {"margin": 2.0, "all methods": {"on_each_member's_sign": {"agree": 17, "disagree": 0, "too_close_to_tell": 2}, "on_each_pair's_order": {"agree": 155, "disagree": 0, "too_close_to_tell": 16}}, "HSE06 against r²SCAN": {"on_each_member's_sign": {"agree": 17, "disagree": 0, "too_close_to_tell": 2}, "on_each_pair's_order": {"agree": 155, "disagree": 0, "too_close_to_tell": 16}, "mean_difference": 0.0, "mean_absolute_difference_as_percent_of_the_mean_size": 4.1, "mean_absolute_difference_in_changes_between_members_as_percent_of_their_mean_size": 5.5}, "PBEsol against r²SCAN": {"on_each_member's_sign": {"agree": 16, "disagree": 0, "too_close_to_tell": 2}, "on_each_pair's_order": {"agree": 144, "disagree": 0, "too_close_to_tell": 9}, "mean_difference": 0.556, "mean_absolute_difference_as_percent_of_the_mean_size": 5.4, "mean_absolute_difference_in_changes_between_members_as_percent_of_their_mean_size": 7.3}}}]}